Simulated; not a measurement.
{"formula": "BaLaNi10", "space_group": "Pmmm", "property": "relaxed structure and formation energy", "method": {"name": "r²SCAN", "program": "dft", "known_error": "On magnetic metals in our tests, it missed measured formation enthalpies by 0.08 eV per atom and volumes by 2% on average. Its competing phases and elements may have used any of our builds. Put on one zero, their energies agreed within 0.13 meV per atom in nine of ten, but about one magnetic run in fifty ended in another state."}, "notes": ["A learned potential took the relaxation's first steps, and DFT finished it. No distortion of lower symmetry was looked for, except any that an order of spins or orbitals brings, so the crystal may be unstable against one.", "The hull is built from a list of measured and predicted phases of these elements, in the same method. Most of those were relaxed by a learned potential and then loosely by DFT, which in a few left the potential's cell as it was.", "In our tests the cohesive energies of 22 transition metals missed by 0.4 eV per atom on average, and a compound carries its elements' errors in proportion.", "The states at the Fermi level are averaged over about 0.1 eV.", "A label such as Ni1 counts that element's sites, in the structure's order.", "Our list of phases has no other structure of this formula, so none was compared.", "r²SCAN can give a metal moments that are too large, or that the real one lacks, and can choose the wrong order."], "structure": {"cell": {"a": 3.915, "b": 5.047, "c": 8.752}, "sites": [["Ba", "1a", 0, 0, 0], ["La", "1g", 0, 0.5, 0.5], ["Ni", "1d", 0.5, 0, 0.5], ["Ni", "1f", 0.5, 0.5, 0], ["Ni", "2q", 0, 0, 0.3394], ["Ni", "2r", 0, 0.5, 0.1743], ["Ni", "4v", 0.5, 0.2545, 0.2581]], "relaxed_in": "r²SCAN", "before_relaxation": {"source": "a calculated one from the Alexandria database", "space_group": "Pmmm", "cell": {"a": 3.962, "b": 5.095, "c": 8.843}, "sites": [["Ba", "1a", 0, 0, 0], ["La", "1g", 0, 0.5, 0.5], ["Ni", "1d", 0.5, 0, 0.5], ["Ni", "1f", 0.5, 0.5, 0], ["Ni", "2q", 0, 0, 0.3419], ["Ni", "2r", 0, 0.5, 0.1774], ["Ni", "4v", 0.5, 0.2545, 0.2589]]}}, "values": {"formation_energy_eV_per_atom": -0.056, "energy_above_hull_meV_per_atom": 65, "cohesive_energy_eV_per_atom": 4.43, "band_gap_eV": 0.0, "states_at_fermi_level_per_eV_per_atom": 0.71, "unenhanced_sommerfeld_coefficient_mJ_per_K2_per_mol_of_atoms": 1.68, "density_g_per_cm3": 8.29, "volume_Å3_per_atom": 14.41, "magnetic_order": "ferromagnetic", "kind_of_order_is_decided_in_this_method": true, "net_moment_μB_per_formula_unit": 4.15, "dimensions_of_bonding": 3, "is_polar": false, "nearest_neighbours_Å": {"Ni–Ni": 2.41, "La–Ni": 2.85, "Ba–Ni": 2.95}, "neighbours": {"Ba": "18 Ni at 2.95 to 3.25 Å", "La": "18 Ni at 2.85 to 3.19 Å and 2 La at 3.91 Å", "Ni1": "8 Ni (4 at 2.41 and 4 at 2.48 Å) and 4 La at 3.19 Å [icosahedron]", "Ni2": "8 Ni (4 at 2.48 and 4 at 2.58 Å) and 4 Ba at 3.19 Å [distorted icosahedron]", "Ni3": "9 Ni (6 at 2.41 to 2.45 and 3 at 2.81 to 2.91 Å), 2 La at 2.89 Å and 1 Ba at 2.97 Å", "Ni4": "9 Ni (6 at 2.43 to 2.48 and 3 at 2.91 to 3.05 Å), 1 La at 2.85 Å and 2 Ba at 2.95 Å", "Ni5": "8 Ni at 2.43 to 2.58 Å, 2 La at 3.14 Å and 2 Ba at 3.25 Å [icosahedron]"}, "shortest_distances_of_other_pairs_Å": {"Ba–Ba": 3.91}, "lowest_mixture_of_other_formulas": [{"formula": "LaNi5", "space_group": "P6/mmm", "share_of_atoms": 0.5, "formation_energy_eV_per_atom": -0.235, "structure_is_from": "the Materials Project"}, {"formula": "Ni", "share_of_atoms": 0.292}, {"formula": "Ba2Ni3", "space_group": "P-3m1", "share_of_atoms": 0.208, "formation_energy_eV_per_atom": -0.018, "structure_is_from": "OQMD"}], "energy_above_that_mixture_meV_per_atom": 65}, "notes_on_the_results": {"notes": ["The formation energy is relative to bcc Ba, double hcp La and ferromagnetic fcc Ni."]}, "run_times": {"relaxation_and_ground_state": ["The learned potential PET-OMat, first guess at the structure, which DFT may not use (12 atoms): 8 s on 4 vCPUs (Intel Xeon).", "r²SCAN single point, 11 runs (12 atoms): from 12 s (180 k-points, light settings) to 24 s (504 k-points) on 4 vCPUs (AMD EPYC), summing to 3.8 min.", "r²SCAN single point (12 atoms, 504 k-points, spin-polarised): 18 s on 16 vCPUs (AMD EPYC).", "r²SCAN relaxation, 2 runs (12 atoms, 210 k-points): 12 s (8 steps) and 26 s (spin-polarised, 5 steps) on 16 vCPUs.", "r²SCAN single point, 2 runs (12 atoms, 180 k-points, spin-polarised, light settings): 64 to 83 s each on 4 vCPUs (AMD EPYC).", "r²SCAN single point with band energies (12 atoms, 504 k-points, bands at 236 k-points, spin-polarised): 37 s on 16 vCPUs (Intel Xeon).", "Together these used 50 vCPU-minutes."]}}